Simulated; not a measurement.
{"formula": "Lu2NBr3", "space_group": "C2/m", "property": "effective masses", "method": {"name": "r²SCAN+rVV10 without spin–orbit coupling or phonons, as the bare bands' conductivity masses, averaged over each edge's carriers at 300 K", "program": "The DFT code and BoltzTraP2 26.3.1", "known_error": "We have no test on bands as narrow as its holes', whose masses depend strongly on the functional, and whose real carriers often hop as small polarons, while in our tests the electrons' masses of 12 semiconductors were 8% off HSE06's."}, "notes": ["A carrier's mass is the harmonic mean over directions.", "The distance to the next band is the least at one k-point, among the states within 0.1 eV of the edge.", "Values are capped at 50 mₑ. A heavier mass is only rough, and the interpolation's noise can make it far too light.", "Coordinates of k are in the reciprocal axes of the conventional cell.", "The remaining notes are on the crystal's structure and ground state.", "The gap of a halide in r²SCAN+rVV10 is typically 25 to 35% too narrow, by our tests."], "structure": {"cell": {"a": 16.937, "b": 3.746, "c": 10.963, "beta": 122.76}, "sites": [["Lu", "4i", 0.0779, 0, 0.4576], ["Lu", "4i", 0.366, 0, 0.2148], ["N", "4i", 0.0746, 0, 0.6544], ["Br", "4i", 0.1649, 0, 0.015], ["Br", "4i", 0.2781, 0, 0.3838], ["Br", "4i", 0.454, 0, 0.7577]], "relaxed_in": "r²SCAN+rVV10", "starting_structure": "a calculated one from the Alexandria database"}, "values": {"electron_mass_mₑ": 1.2, "electron_masses_by_direction_mₑ": {"along b": 0.68, "at 17° from a": 1.4, "at 17° from the normal to the ab plane": 4.4}, "electron_mass_within_layers_mₑ": 1.2, "electron_density_of_states_mass_mₑ": 1.4, "effective_density_of_conduction_states_at_300_K_per_cm3": 4.3e+19, "conduction_bottom_at": "zone-boundary point k = (1, 0, 0)", "distance_to_the_next_conduction_band_eV": 1.31, "hole_mass_mₑ": 3.1, "hole_masses_by_direction_mₑ": {"along b": 1.1, "at 19° from the normal to the ab plane": "over 50", "at 19° from a": "over 50"}, "hole_mass_within_layers_mₑ": 2.1, "hole_density_of_states_mass_mₑ": 8.0, "effective_density_of_valence_states_at_300_K_per_cm3": 5.7e+20, "valence_top_at": "zone-boundary point k = (0.5, 0.5, 0)", "distance_to_the_next_valence_band_eV": 0.37}, "ground_state": {"method": "r²SCAN+rVV10", "program": "dft", "energy_above_hull_meV_per_atom": 46, "magnetic_order": "none"}, "notes_on_the_results": {"notes": ["Holes, whose edge lies at the zone-boundary point k = (0.5, 0.5, 0): 1.05 mₑ along b, 190 at 19° from the normal to the ab plane and 2500 at 19° from a, with a harmonic mean of 3.12. Within the layers the mass runs from 1.05 mₑ along b to 190 at 15° from the normal to the ab plane, with a harmonic mean of 2.08, or 2.05 with the heavier counted as 50. Their density-of-states mass, with all bands and valleys, is 8.01 mₑ. At the edge's own wavevector, the next band lies 0.65 eV lower. Among the states within 0.1 eV of the edge, that vertical distance falls to about 0.37 eV."]}, "run_times": {"this_property": ["r²SCAN+rVV10 single point with band energies, 5 runs (12 atoms, 36 k-points): from 11 s (bands at 60 k-points) to 43 s (bands at 320 k-points) on 16 vCPUs (Intel Xeon), summing to 2.2 min.", "r²SCAN+rVV10 single point with band energies (12 atoms, 36 k-points, bands at 1 k-point): 9 s on 4 vCPUs (Intel Xeon).", "BoltzTraP2, band interpolation and Boltzmann transport (12 atoms, 3 bands, 572 irreducible k-points): 7 s on 4 vCPUs (AMD EPYC).", "Together these used 36 vCPU-minutes."]}}